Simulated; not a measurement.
{"material": "amorphous Ga₃₀As₅S₆₅", "family": "infrared chalcogenide glasses", "design": {"base": "S", "second": "As", "second_percent": 5, "third": "Ga", "third_percent": 30, "fourth": null, "fourth_percent": 0}, "nominal_atomic_percent": {"As": 5.0, "Ga": 30.0, "S": 65.0}, "method": "A learned potential (a NEP) made 4 melts of about 100 atoms at 1400 K. The DFT code then cooled them on r²SCAN+rVV10's own forces, from 1200 to 300 K at 14 K/ps under 0.3 GPa, at Γ, with large-core PAW datasets, a cutoff of 300 eV, a smearing of 0.15 eV, steps of 7 fs and a loose convergence of the electrons. It then relaxed the atoms and the volume at 0 K, with its usual datasets. The load was chosen to bring six trial glasses near their measured densities when a learned potential cooled them. So fast a quench leaves more disorder than a real glass has, and the composition may really crystallise or unmix. The DFT code calculated the cells in r²SCAN+rVV10 at Γ, without spin. A cell counts as relaxed if no force is over 0.15 eV/Å. A learned potential proposes how the ions follow a strain or a field, and directions in which it slides are pinned. That can leave one cell's modulus a fifth too high. The moduli are Voigt's averages, an upper bound. Neighbours are counted within 0.4 Å of the sum of their covalent radii but not across four-membered rings, and their means are over the atoms. The mean bond length averages each kind of bond's median. The formation energy is from the elements' crystals, in the same build and at the same cutoff but on their own k-meshes, with no correction. The electrons' responses are plain r²SCAN's. ε∞ and the Born charges are by perturbation theory, on a shifted 2×2×2 mesh. The spectrum is the DFT code's, of independent electrons on a 2×2×2 mesh, with the empty bands raised by HSE06's shift. Tauc's line is fitted where α is 100,000 to 400,000 per cm. The index is at 1550 nm, from that spectrum alone. The index leaves out the defects' absorption, below the Tauc gap or under 0.25 eV in r²SCAN. From that cut up to the foot of the range of Tauc's fit, or to 0.2 eV above the cut if that is higher, ε₂ is capped by a curve of Tauc's form, (1 − cut/E)², which is scaled to meet the spectrum there, so that ε₂ falls to zero with no step. That shape is a choice. The index's standard error holds the cut and the cap still. A nearly gapless cell's index can be a fifth from the others'. In plain r²SCAN the mean gap of the cells is 1.79 eV at Γ, but 1.74 eV on the spectrum's mesh, so a gap at Γ can overstate a cell's band gap.", "check_against_measurements": "None of these values has been checked against measurements.", "density_g_per_cm3": {"mean": 3.054, "standard_error": 0.071, "cells": 4}, "youngs_modulus_gpa": null, "refractive_index": {"mean": 2.199, "standard_error": 0.037, "cells": 4}, "static_dielectric_constant": {"mean": 8.856, "standard_error": 0.633, "cells": 4}, "tauc_gap_ev": {"mean": 2.428, "standard_error": 0.012, "cells": 4}, "mean_coordination": {"mean": 2.95, "standard_error": 0.001, "cells": 4}, "mean_bond_length_angstrom": {"mean": 2.283, "standard_error": 0.002, "cells": 4}, "formation_energy_ev_per_atom": {"mean": -0.509, "standard_error": 0.001, "cells": 4}, "reuss_lower_bound_on_youngs_modulus_gpa": null, "neighbours": {"As": {"Ga": {"number": 0.05, "median_distance_angstrom": 2.528}, "S": {"number": 2.9, "median_distance_angstrom": 2.285}}, "Ga": {"S": {"number": 3.992, "median_distance_angstrom": 2.303}}, "S": {"As": {"number": 0.223, "median_distance_angstrom": 2.285}, "Ga": {"number": 1.842, "median_distance_angstrom": 2.303}, "S": {"number": 0.392, "median_distance_angstrom": 2.071}}}, "spectrum": {"note": "Near and below the gap it includes the defect states that so fast a quench leaves. There one cell's transition can dominate, and so coarse a mesh can exaggerate it.", "photon_energy_ev": [1.4, 1.9, 2.4, 2.9, 3.4, 3.9, 4.4, 4.9, 5.4], "epsilon_2": [0.0, 0.0, 0.043, 0.348, 1.525, 2.72, 3.791, 4.82, 5.724]}, "each_cells_hse06_gap_between_levels_at_gamma_ev": [2.536, 2.446, 2.543, 2.309], "hse06_shift_of_the_spectrum_ev": 0.689, "each_cells_refractive_index": [2.239, 2.111, 2.164, 2.279], "notes_on_the_results": {"why_null": "Values of youngs_modulus_gpa and reuss_lower_bound_on_youngs_modulus_gpa that aren't known to be sound are left out.", "remarks": ["HSE06's highest filled and lowest empty levels at Γ may be a defect's.", "HSE06's shift is how much further apart it puts the six levels on each side of the gap, on average, than r²SCAN does.", "Tauc's line is fitted to the cells' mean r²SCAN spectrum of independent electrons, raised by HSE06's shift, where α is 100,000 to 400,000 cm⁻¹.", "The cells that have a spectrum have a mean density of 3.054 g/cm³.", "The index depends on the place and the shape of its cut. With a linear ramp from 0.2 eV below the cut to 0.2 eV above it, in place of the cap, it would be 2.200."]}, "run_times": ["melt and quench on a learned NEP in LAMMPS, and an anneal on PET-MAD-S 1.6, of which only 4 hot melts are used here, 6 runs (97 to 103 atoms): 1,010 to 1,397 s each on 4 vCPUs (AMD EPYC).", "r²SCAN+rVV10 dynamics in the DFT code, for one of a quench's four stages, 16 runs (97 to 103 atoms): 270 to 423 s each on one H100.", "r²SCAN+rVV10 relaxation, 4 runs (97 to 103 atoms): 37 to 59 s each on 8 vCPUs (AMD EPYC).", "r²SCAN optical spectrum and HSE06 levels in the DFT code, 4 runs (97 to 103 atoms): 55 to 203 s each on 16 vCPUs (AMD EPYC, Intel Xeon).", "r²SCAN+rVV10 elastic constants in the DFT code, with the ions' moves proposed by the learned potential PET-MAD-S 1.6, 4 runs (97 to 103 atoms): 141 to 182 s each on 16 vCPUs (AMD EPYC).", "r²SCAN response to a field in the DFT code, 4 runs (97 to 103 atoms): 15 to 16 s each on one H100.", "r²SCAN+rVV10 force constants in the DFT code, along moves proposed by the learned potential PET-MAD-S 1.6, 4 runs (97 to 103 atoms): 113 to 383 s each on 16 vCPUs (AMD EPYC, Intel Xeon)."]}